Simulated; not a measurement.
{"formula": "Nb3TeBr3Cl4", "space_group": "P3m1", "property": "band gap", "method": {"name": "HSE06, without phonons or spin–orbit coupling, but for the values that name the coupling", "program": "dft", "known_error": "We have no test on such crystals, and in our tests on other compounds of early transition metals HSE06 was usually wider than the measured gap, mostly an edge of absorption, by 0.4 to 1.0 eV."}, "notes": ["The change that spin–orbit coupling makes to the gap is from HSE06 made self-consistent with it."], "values": {"band_gap_eV": 1.59, "gap_type": "direct", "valence_top_at": "M", "conduction_bottom_at": "M", "least_direct_gap_eV": 1.59, "band_gap_with_spin_orbit_eV": 1.59, "least_direct_gap_with_spin_orbit_eV": 1.59}, "structure": {"cell": {"a": 7.05, "c": 6.592}, "sites": [["Nb", "3d", 0.1373, 0.8627, 0], ["Te", "1a", 0, 0, 0.3191], ["Br", "3d", 0.5017, 0.4983, 0.2179], ["Cl", "1b", "1/3", "2/3", 0.8009], ["Cl", "3d", 0.8345, 0.1655, 0.7648]], "relaxed_in": "r²SCAN+rVV10", "starting_structure": "a calculated one, made by putting other elements into a structure from the Materials Project or the Crystallography Open Database and relaxing it with the learned potential PET-OMat"}, "ground_state": {"method": "r²SCAN+rVV10", "program": "dft", "energy_above_hull_meV_per_atom": 15, "band_gap_eV": 0.93, "band_gap_with_spin_orbit_eV": 0.92, "magnetic_order": "none"}, "run_times": {"this_property": ["HSE06 single point with band energies, 2 runs (11 atoms): 8 s (18 k-points, bands at 1 k-point) and 35 s (4×4×4 k-mesh, bands at 2 k-points) on 16 vCPUs (AMD EPYC).", "HSE06+SOC single point with band energies (11 atoms, 18 k-points, bands at 1 k-point): 1.8 min on 16 vCPUs (Intel Xeon).", "Together these used 40 vCPU-minutes."]}}